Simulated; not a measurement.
{"molecule": "ZnCl(OAc)", "what": "The cross section and rate for the ionisation of (acetato)chlorozinc by electrons, with its polarisability, in the gas", "formula": "C2H3ClO2Zn", "ligands": {"OAc": "acetato"}, "about": "Each species is calculated as one molecule in vacuum, in its lowest form found. Molecules are chosen to fill series, and some have never been made.", "series": ["The ions of Zn(OAc)X, in the gas", "The ions of ZnClX, in the gas", "The ions of ZnCl₂₋ₙ(OAc)ₙ, in the gas"], "method": {"structure": "The lowest form found of the neutral, a singlet, from starts that the learned potential OrbMol-v2 proposed. It was relaxed in ωB97X-D3(BJ), in PySCF.", "cross_section": "The binary-encounter-Bethe (BEB) model of Kim and Rudd (Phys. Rev. A 50, 3954), a formula with no fitted constant, on the binding and kinetic energies of Hartree–Fock orbitals from PySCF 2.15.1. Those are in def2-TZVP. The level with the largest share (60%) of the orbital that ωB97X-D3(BJ)'s ion lacks is moved to ωB97M-V's vertical ionisation energy, as is any that lies above that, and the others keep Hartree–Fock's energies, which are often too deep. The rates depend strongly on those levels, so they're rougher than the peak. It's the total over all the ions that a collision gives, but leaves out excitation followed by autoionisation. Orbitals of like energies are listed together. Atoms beyond Ne have that basis uncontracted, and SBKJC core potentials, after Huo and Kim (Chem. Phys. Lett. 319, 576). Ionisation from those cores is left out.", "on_G₀W₀'s_levels": "The same sum, on ωB97X-D3(BJ)'s orbitals in that basis, with their binding energies from PySCF's G₀W₀ (density-fitted, by analytic continuation), and with no level moved. Each estimates a band of the photoelectron spectrum, without spin–orbit coupling, though beyond about 20 eV a real band often breaks up into satellites. Levels that DFT puts deeper than 40 eV only keep DFT's energies, and are marked so. A level's make-up is Löwdin's, in the free atoms' orbitals.", "dipole_and_polarisability": "ωB97M-V without its VV10 term, in PySCF, with all electrons in x2c-TZVPPall and diffuse functions. The polarisability is the electronic part alone, from the dipole in small static fields."}, "checks_against_measurements": ["On 13 measured peak cross sections of main-group molecules (etchants, CO2 and halides of Si, Ga, Ge and Sn), BEB on Hartree–Fock's levels is off by a mean of 1.54 Å² (20.6%), and it misses the limits that were set beforehand (20% in values, 50% in their differences, and 85% of those with the right sign). Its mean signed error is -9.8%, and its largest is 3.71 Å². Its differences between related molecules are 38% off, and 10 of the 11 that are clearly not zero have the right sign. On those 13, BEB on G₀W₀'s levels is off by 22.7%, and misses the limits too. On 7 more (alcohols, oxides of nitrogen and C2H2), which are too few to judge, the two are off by 12.5% and 20.6%, or 16.1% and 19.5% with a rough value for SiMe4.", "The rates, and the cross sections away from the peak, aren't checked.", "On 240 measured photoelectron bands up to 20 eV, of 50 small closed-shell molecules with no metal (matched in order), G₀W₀ is off by a mean of 0.24 eV (1.6%) and at most 1.0 eV, which passes the limit of 3% that was set beforehand. On 58 measured first bands of closed shells, many with heavy atoms, G₀W₀ is off by a mean of 0.15 eV (1.3%) and at most 0.5 eV, which passes the limit of 3% that was set beforehand. Radicals' aren't checked.", "On 16 measured polarisabilities (of hydrides, halides, three metallocenes and OsO4), ωB97M-V is off by a mean of 0.31 Å³ (3.6%), which passes the limit of 6% that was set beforehand, as do its trends. It had no case like this one, so this counts as unchecked."], "vertical_ionisation_energy_eV": {"ωB97M-V": 10.99, "PBE0-D3(BJ)": 10.5, "r²SCAN-D4": 10.11, "B2GP-PLYP-D3(BJ)": 10.8, "CCSD(T)": 11.07}, "Hartree–Fock_orbitals_[binding_eV,kinetic_eV,electrons]": [[12.0, 31.9, 2, "moved to the ionisation energy"], [12.1, 25.7, 2], [13.1, 36.9, 2], [13.1, 65.4, 4], [14.3, 47.4, 2], [15.4, 37.5, 2], [15.9, 34.9, 2], [17.9, 41.5, 2], [18.5, 69.2, 2], [18.8, 61.4, 2], [21.2, 72.5, 2], [22.9, 285.3, 6], [23.0, 291.7, 4], [28.1, 38.7, 2], [28.7, 22.2, 2], [36.5, 77.5, 2], [39.9, 66.9, 2], [107.4, 151.0, 6], [159.6, 79.1, 2], [308.3, 436.0, 4], [559.8, 794.4, 4]], "BEB_cross_section_Å²": {"12 eV": 0.107, "15 eV": 1.02, "20 eV": 3.28, "30 eV": 7.01, "50 eV": 10.6, "70 eV": 11.8, "100 eV": 11.9, "200 eV": 10.2, "500 eV": 6.45, "1000 eV": 4.07}, "its_peak": {"eV": 88, "Å²": 12.0}, "BEB_rate_coefficient_for_Maxwellian_electrons_m³_per_s": {"kT = 2 eV": {"value": 1.4e-16, "with_the_methods'_highest_and_lowest_ionisation_energies": [1.4e-16, 1.9e-16]}, "kT = 3 eV": {"value": 1.5e-15, "with_the_methods'_highest_and_lowest_ionisation_energies": [1.4e-15, 1.7e-15]}, "kT = 5 eV": {"value": 1.2e-14, "with_the_methods'_highest_and_lowest_ionisation_energies": [1.1e-14, 1.3e-14]}, "kT = 10 eV": {"value": 6.9e-14, "with_the_methods'_highest_and_lowest_ionisation_energies": [6.9e-14, 7.2e-14]}}, "on_G₀W₀'s_levels": {"G₀W₀_levels_[binding_eV,kinetic_eV,electrons,make-up]": [[11.2, 63.3, 2, "54% Cl 3p, 40% O 2p"], [11.5, 29.8, 2, "97% Cl 3p"], [11.8, 48.2, 2, "53% O 2p, 44% Cl 3p"], [11.9, 66.8, 2, "99% O 2p"], [12.3, 47.0, 2, "49% Cl 3p, 33% O 2p"], [13.4, 49.3, 2, "32% Cl 3p, 25% O 2p"], [14.4, 42.0, 2, "43% C 2p, 28% O 2p"], [15.0, 39.7, 2, "45% C 2p, 29% H 1s"], [16.5, 72.2, 2, "44% C 2p, 30% O 2p"], [16.6, 103.1, 2, "36% O 2p, 29% C 2p"], [16.6, 114.9, 2, "40% O 2p, 21% Zn 3d"], [18.2, 283.1, 6, "92% Zn 3d"], [18.5, 224.4, 4, "72% Zn 3d"], [19.2, 76.6, 2, "33% O 2p"], [24.5, 18.7, 2, "91% Cl 3s"], [24.8, 39.4, 2, "47% C 2s, 23% H 1s"], [30.9, 78.8, 2, "68% O 2s, 28% C 2p"], [33.9, 67.2, 2, "54% O 2s, 25% C 2s"], [91.5, 150.3, 6, "100% Zn 3p", "DFT's"], [138.7, 78.7, 2, "100% Zn 3s", "DFT's"], [282.0, 435.5, 4, "99% C 1s", "DFT's"], [523.5, 793.8, 4, "100% O 1s", "DFT's"]], "BEB_cross_section_Å²": {"12 eV": 0.115, "15 eV": 1.27, "20 eV": 3.79, "30 eV": 7.82, "50 eV": 11.7, "70 eV": 12.9, "100 eV": 13.1, "200 eV": 11.3, "500 eV": 7.26, "1000 eV": 4.61}, "its_peak": {"eV": 90, "Å²": 13.2}, "BEB_rate_coefficient_for_Maxwellian_electrons_m³_per_s": {"kT = 2 eV": 1.7e-16, "kT = 3 eV": 1.7e-15, "kT = 5 eV": 1.3e-14, "kT = 10 eV": 7.8e-14}, "agreement": "Its first level, at 11.18 eV, is 2% above ωB97M-V's vertical ionisation energy. Its peak is 10% above that on Hartree–Fock's levels, and its rate at kT = 3 eV is 19% above theirs."}, "in_ωB97M-V": {"dipole_moment_D": 3.56, "mean_polarisability_Å³": 9.79}, "atoms_in_ωB97X-D3(BJ)_Å": "Zn 0.000 0.000 0.000; Cl -0.087 1.871 -0.954; O -0.873 -1.291 1.280; C 0.092 -2.089 1.064; C 0.142 -3.434 1.719; O 1.005 -1.726 0.257; H 1.175 -3.707 1.933; H -0.464 -3.441 2.622; H -0.263 -4.167 1.016", "run_times": ["ωB97X-D3(BJ) relaxations of a neutral species, with its vibrations, and its single points in four functionals and with spin–orbit coupling, and its ions at that structure, its Hartree–Fock orbitals and its dipole in small fields, in PySCF (9 atoms): 525 s on 8 vCPUs (AMD EPYC).", "ωB97X-D3(BJ) single points of a neutral and its cation, with the neutral's Hartree–Fock orbitals and G0W0 levels, in PySCF (9 atoms): 104 s on 4 vCPUs (Intel Xeon)."]}